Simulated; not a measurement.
{"formula": "SrPd3In2", "space_group": "P6/mmm", "property": "electric field gradients and quadrupole couplings", "method": {"name": "r²SCAN", "program": "our DFT code", "known_error": "In our tests on 74 crystals, 83 quadrupole couplings of various elements lay typically 10% from the measured ones, and within 25% four times in five, though small ones can be far off."}, "notes": ["The gradients are for atoms at rest. Vzz is the tensor's principal value of largest size. A coupling is the size of eQVzz/h, for the isotope's tabulated quadrupole moment Q (Stone, IAEA, INDC(NDS)-0833, 2021).", "Spin–orbit coupling is left out, which can move the gradients at and beside In. In our tests it moved some heavy elements' by next to nothing, and Bi's in Bi₂Se₃ by over half.", "The gradient at Pd is what is left of large parts that cancel. In our repeats of gradients over 0.3 × 10²¹ V/m² that passed our other checks, our DFT code's and VASP's sizes differed by over a quarter at 3 of 36 sites of Pd and 12 of 55 of Pt."], "caution": "Some of these results are doubtful; see the notes after them.", "values": {"sites": {"Sr": {"Vzz_1e21_V_per_m2": 2.8, "asymmetry": 0.0, "isotope": "87Sr", "quadrupole_coupling_size_MHz": 20.6, "highest_NQR_line_MHz": 3.44}, "Pd": {"Vzz_1e21_V_per_m2": -5.67, "asymmetry": 0.36, "isotope": "105Pd", "quadrupole_coupling_size_MHz": 90.5, "highest_NQR_line_MHz": 26.5}, "In": {"Vzz_1e21_V_per_m2": -13.0, "asymmetry": 0.0, "Vzz_axis": "along c", "isotope": "115In", "quadrupole_coupling_size_MHz": 243, "highest_NQR_line_MHz": 40.5}}}, "structure": {"cell": {"a": 5.865, "c": 4.257}, "sites": [["Sr", "1a", 0, 0, 0], ["Pd", "3g", 0.5, 0, 0.5], ["In", "2c", "1/3", "2/3", 0]], "relaxed_in": "r²SCAN", "starting_structure": "a calculated one from the Open Quantum Materials Database"}, "ground_state": {"method": "r²SCAN", "program": "our DFT code", "energy_above_hull_meV_per_atom": 20, "magnetic_order": "none"}, "notes_on_the_results": {"notes": ["By Löwdin's projections, In's p orbital along the axis of Vzz holds 0.83 electrons, and the two across it 0.70 each on average. These counts move charge from anions to cations, so they compare only between sites with like neighbours, and to about 0.03 electron. In our tests an imbalance of under 0.2 electron followed the gradient poorly.", "At Sr and Pd, a coarser mesh of k-points may change the gradient by up to a quarter, or by 0.04 × 10²¹ V/m² where it is small.", "The remaining notes are on the crystal's structure and ground state.", "The crystal lies 20 meV per atom above another structure of this formula, one from our own calculations in space group P6mm."]}, "run_times": {"this_property": ["Our DFT code, r²SCAN single point with electric field gradients, 2 runs (6 atoms): 18 s (1,815 k-points) and 29 s (3,724 k-points) on 4 vCPUs (AMD EPYC).", "Our DFT code, r²SCAN single point (6 atoms, 972 k-points): 16 s on 4 vCPUs (AMD EPYC).", "Together these used 4.2 vCPU-minutes."]}}